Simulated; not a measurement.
{"formula": "Mg6RhPt2", "space_group": "P-3m1", "property": "plasma frequency and Fermi velocity", "method": {"name": "r²SCAN", "program": "The DFT code and BoltzTraP2 26.3.1", "known_error": "In our tests on 28 metals, its plasma frequencies missed the measured ones by 13% in the median and were mostly too high, most of all in the magnets Fe and FeSn, at 1.7 and 2.6 times the measured."}, "notes": ["BoltzTraP2 interpolated the bands from 192 irreducible k-points. The sums over the Fermi surface are at 300 K, without spin–orbit coupling. The plasma frequency is Drude's, unscreened. All electrons are taken to have one mean free path λ, which isn't calculated. Correlations that make electrons heavier are left out."], "values": {"plasma_frequency_eV": 5.11, "rms_fermi_velocity_1e5_m_per_s": 6.19, "resistivity_times_mean_free_path_1e-16_ohm_m2": 13.5, "lowest_plasma_frequency_eV": 4.86, "highest_plasma_frequency_eV": 5.24, "resistivity_times_mean_free_path_along_best_axis_1e-16_ohm_m2": 13.3, "resistivity_times_mean_free_path_along_worst_axis_1e-16_ohm_m2": 14.0}, "structure": {"cell": {"a": 4.539, "c": 8.455}, "sites": [["Mg", "2c", 0, 0, 0.2974], ["Mg", "2d", "1/3", "2/3", 0.0868], ["Mg", "2d", "1/3", "2/3", 0.4333], ["Rh", "1a", 0, 0, 0], ["Pt", "2d", "1/3", "2/3", 0.7563]], "relaxed_in": "r²SCAN", "starting_structure": "a calculated one from the Alexandria database"}, "ground_state": {"method": "r²SCAN", "program": "dft", "energy_above_hull_meV_per_atom": 53, "magnetic_order": "none"}, "notes_on_the_results": {"notes": ["The plasma frequency is 5.24 eV in the ab plane and 4.86 along c, with a root mean square of 5.11. On their own k-mesh, these sums have 0.44 states per eV and atom at the Fermi level.", "The resistivity times λ is 13.3 × 10⁻¹⁶ Ω m² in the ab plane and 14.0 along c, with a harmonic mean of 13.5."]}, "run_times": {"this_property": ["r²SCAN single point with band energies (9 atoms, 375 k-points, bands at 69 k-points): 16 s on 4 vCPUs (AMD EPYC).", "r²SCAN single point with band energies, 2 runs (9 atoms, 375 k-points): 9 s (bands at 192 k-points) and 14 s (bands at 320 k-points) on 16 vCPUs (AMD EPYC).", "BoltzTraP2, band interpolation and Boltzmann transport, 2 runs (9 atoms, 6 bands): 16 s (192 irreducible k-points) and 18 s (69 irreducible k-points) on 4 vCPUs (AMD EPYC).", "Together these used 9.5 vCPU-minutes."]}}